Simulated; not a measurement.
{"title": "HCl breaking the Ge–Ge back bond of (*Ge)₂(*GeH)GeF, on Ge(100)-(2×1), with one H on each dimer atom", "sort": "cleavage of a back bond", "process": "chemical etching, by neutral molecules or atoms in a vacuum, with no ions, light or solvent", "equation": "(*Ge)₂(*GeH)GeF + HCl(g) → (*Ge)(*GeH)GeClF + *GeH", "notation": "A star marks an atom that is bound to the rest of the solid, a dot a dangling bond, and (g) one molecule or atom in the gas.", "surface": "Ge(100)-(2×1), with one H on each dimer atom. On the reacting Ge atom, F took the place of H.", "molecules": ["HCl, hydrogen chloride"], "series": [{"series": "A molecule breaks one of a surface atom's bonds (the proton's relay: none; the surface: Ge(100)-(2×1), with one H on each dimer atom; the site: 1; the bond: to *Ge (a back bond); the atom's end groups: F; the atom's bonds to the solid: 3)", "what_changes": "the etchant", "here": "HCl"}, {"series": "A molecule breaks one of a surface atom's bonds (the etchant: HCl; the proton's relay: none; the surface: Ge(100)-(2×1), with one H on each dimer atom; the site: 1; the atom's end groups: F; the atom's bonds to the solid: 3; the kind of bond: one to the solid)", "what_changes": "the bond", "here": "to *Ge (a back bond)"}, {"series": "A molecule breaks one of a surface atom's bonds (the etchant: HCl; the proton's relay: none; the surface: Ge(100)-(2×1), with one H on each dimer atom; the site: 1; the bond: to *Ge (a back bond); the atom's bonds to the solid: 3)", "what_changes": "the atom's end groups", "here": "F"}, {"series": "A molecule breaks one of a surface atom's bonds (the etchant: HCl; the proton's relay: none; the atom's end groups: F; the atom's bonds to the solid: 3; the kind of bond: one to the solid)", "what_changes": "the surface and its site, and where an atom has unlike bonds the one that breaks", "here": "Ge(100)-(2×1), with one H on each dimer atom; site 1; (*Ge)₂(*GeH)GeF; bond to *Ge (a back bond)"}, {"series": "A molecule breaks one of a surface atom's bonds (the etchant: HCl; the proton's relay: none; the surface: Ge(100)-(2×1), with one H on each dimer atom; the site: 1; the atom's end groups at first: F; the kind of bond: one to the solid; the earlier steps' gas: HF)", "what_changes": "the number of earlier steps on that atom, and where an atom has unlike bonds the one that breaks", "here": "0, (*Ge)₂(*GeH)GeF, bond to *Ge (a back bond)"}], "method": {"slab": "The slab was cut from the bulk crystal, with 7 atomic layers and an H-capped back. The lowest 2 layers and their H are held. For this record DFT relaxed all but the 32 held atoms of the slab's 80 (Ge₅₆H₂₃F), in a periodic cell of 11.31 by 11.31 Å at 90° (1.28 nm²) that is 25 Å high. The cell's sides and the held atoms' places were set beforehand, with our DFT code, another plane-wave PAW code.", "dft": "Plane-wave PAW DFT in VASP 6.6.1, with a cutoff of 500 eV, a 2×2 mesh of k-points shifted from Γ by 0.5 and 0.5 of a step, Gaussian smearing of 0.01 eV and a dipole correction. Each gas is one molecule in a box, at the same cutoff. The PAW datasets are VASP's Cl_h, F_GW_new, Ge_GW, Ge_d and H_GW, whose projectors are applied in real space on slabs. Of an element's two, the one with the d shell as valence is for its atoms in the bonds that the search named, those that leave, those bound to N, O or F before the step, and a gas's. Structures were converged on r²SCAN+rVV10's own forces, to 0.03 eV/Å unless a doubt says otherwise, by our optimiser, in which a learned potential only chooses the next point. Each energy is then a single point from a fresh start, with its total moment held at a whole number. Where a closed shell on a slab had orbitals that polarise easily, or a narrow gap, a start with opposed moments was tried too, and a triplet if that won, if the gap was narrow or, in r²SCAN+rVV10, if one atom had filled and empty levels close together. A molecule with a small gap was tried at other total moments. Other methods began from r²SCAN+rVV10's moments, and on a slab kept an open shell's total. The lowest state is given, and that search can miss a lower one. The values in HSE06-D3(BJ), rev-vdW-DF2 and RPBE are such single points on r²SCAN+rVV10's structures, and not those methods' own minima or saddles. RPBE has no dispersion term, so can put a state that dispersion binds, as it does a large adsorbed molecule, far too high. Short launches in RPBE start each run, seed its spins, and print the charges of r²SCAN+rVV10's orbitals, which they then hold still. Their energies and forces, of which VASP can warn, aren't used. HSE06's exact exchange is on VASP's coarser grid (PRECFOCK = Fast), which by an estimate puts about 1% of such cases off by 0.02 to 0.05 eV, or over 10% of a small value.", "search": "Paths were searched with the potential PET-MAD (PET-MAD-S 1.6, learned from r²SCAN without spin), with D3(BJ) added. From 2 choices of reacting atoms it relaxed 96 poses with the bonds half made, tried to climb from 2 of them to saddles, and drove the bonds from 10 other starts, and found 10 paths, repeats included. 5 of the lowest paths were then tried in DFT. The record gives one that runs downhill from the gas if there is one, and otherwise the lowest, preferring those without side reactions. Each saddle has a negative curvature in DFT, and was followed down on both sides. A lower path, or another reaction altogether, may exist. Any barrier between the gas and the path's start wasn't searched for in DFT. Beside those counts, a second search from 22 new starts, with another learned potential, offered DFT one further path. The path that is given came from it. The lowest product was also sought by a second search, from new starts.", "clusters": "A value “on a cluster” is the slab's in HSE06-D3(BJ), plus the named method's less HSE06-D3(BJ)'s on H16ClFGe9, which is cut from each structure around the reacting atoms, with H on its 12 cut bonds. A gas is its own cluster. Those runs are PySCF's, all-electron and scalar-relativistic (X2C), with density fitting and no counterpoise correction. The functionals are in x2c-TZVPPall with added diffuse functions, and the VV10 and rVV10 terms are evaluated on densities that were converged without them. Whatever the cluster leaves out, such as most of a molecule's binding by dispersion, stays the hybrid's. As a test of the cut, the change from r²SCAN+rVV10 to HSE06-D3(BJ) in the barrier differs by 0.01 eV between cluster and slab, or 1% of that value. In six steps of deposition, ωB97M-V's values on a cluster lay a mean 0.07 eV (6%) from its values on the whole slab in our DFT code, mostly binding more, and 0.19 eV (25%) for one adsorption.", "zero_point_terms": "They are harmonic, from the vibrations of 12 atoms at and around the reacting bonds, with all the others held. DFT's are from central differences of 0.03 Å, which soften the turning of an X–H, so that a free H₂'s or HF's reads up to about 200i cm⁻¹. "}, "known_errors": ["Where 17 saddles from the same search were set against experiments, mostly for small molecules on silicon and metals, r²SCAN+rVV10's energy from the gas was off by 0.38 eV on average (70% of their mean size), and too low in 16. Against seven measured activation energies of eliminations from silanes, halodisilanes and germanes in the gas, r²SCAN+rVV10 with zero-point terms was off by 0.18 eV on average (8%), and missed our mark on the changes between like reactions (0.28 eV off, or about 100% of their mean size). On those molecules ωB97M-V (7%) and CCSD(T) (5%) met our marks. The highest step of one atom's removal didn't predict the measured activation energies of eight whole etches of Si and SiO₂, and missed our mark. Three of those, all by halogens or their atoms, had a stage for which no path to a stable product was found, and the other five were off by 0.8 eV on average (about 80%). These checks, and any counts of repeated searches, are from calculations in our DFT code, another code. The quickest 26 of 28 steps that were searched afresh in both codes had the same sort of outcome, though in one a search found only a part of the path. Their r²SCAN+rVV10 barriers and other energies differed by a mean 0.018 eV (under 2%), and by at most 0.05 eV but for two reaction energies (0.13 and 0.28 eV), whose searches probably found different products. The other 2 weren't compared.", "In a random 44 steps with a whole barrier, a harder search from another seed moved that by a mean 0.04 eV (3%), and lowered no highest saddle by over 0.05 eV, but in two it found only a barrier 0.3 or 0.5 eV (5 or 48%) higher. Of eight with a partial or stray path, it lowered one by 1.05 eV (75% of those barriers' mean). Of 11 with no barrier, it gave a saddle in one. ", "Energies are electronic ones, extrapolated to no smearing, with no zero-point, thermal or entropy terms and no spin–orbit coupling. They hold for this slab and coverage, and the slab's size wasn't varied for this case."], "reacting_bonds": {"mechanism_searched": "The reacting Ge atom gains Cl, and the Ge atom from which it parts gains H.", "site_and_mechanism": "directly", "bonds_to_form": ["Ge49–Cl81", "Ge41–H82"], "bonds_to_break": ["Cl81–H82", "Ge49–Ge41"]}, "outcome": "One saddle was found on the path.", "values": [{"quantity": "barrier", "definition": "The energy of the saddle less that of the path's start.", "eV": {"r²SCAN+rVV10": 1.51, "HSE06-D3(BJ)": 1.63, "rev-vdW-DF2": 1.42, "RPBE": 1.69, "ωB97M-V on a cluster": 1.76}, "agreement": "The slab's 3 methods with dispersion span 0.21 eV, or 14% of r²SCAN+rVV10's value.", "zero_point_term_to_add_eV": {"r²SCAN+rVV10": -0.09}}, {"quantity": "saddle's energy from the gas", "definition": "The energy of the saddle less that of the reactants apart. It's negative where the saddle lies below the gas's level.", "eV": {"r²SCAN+rVV10": 1.09, "HSE06-D3(BJ)": 1.2, "rev-vdW-DF2": 1.03, "RPBE": 1.73, "ωB97M-V on a cluster": 1.35}, "agreement": "The slab's 3 methods with dispersion agree on the sign, and span 0.17 eV, or 16% of r²SCAN+rVV10's value. RPBE, without dispersion, has the same sign as r²SCAN+rVV10.", "zero_point_term_to_add_eV": {"r²SCAN+rVV10": -0.04}}, {"quantity": "reverse barrier", "definition": "The energy of the saddle less that of the path's end.", "eV": {"r²SCAN+rVV10": 1.27, "HSE06-D3(BJ)": 1.27, "rev-vdW-DF2": 1.13, "RPBE": 1.37, "ωB97M-V on a cluster": 1.45}, "agreement": "The slab's 3 methods with dispersion span 0.14 eV, or 11% of r²SCAN+rVV10's value.", "zero_point_term_to_add_eV": {"r²SCAN+rVV10": -0.08}}, {"quantity": "largest rise", "definition": "Each method's own largest rise from one state to a later one, between the reactants and the products, among the states that it calculated. In r²SCAN+rVV10 it's from the path's start to the saddle.", "eV": {"r²SCAN+rVV10": 1.51, "HSE06-D3(BJ)": 1.63, "rev-vdW-DF2": 1.42, "RPBE": 1.73, "ωB97M-V on a cluster": 1.76}, "agreement": "The slab's 3 methods with dispersion span 0.21 eV, or 14% of r²SCAN+rVV10's value.", "zero_point_term_to_add_eV": {"r²SCAN+rVV10": -0.09}}, {"quantity": "adsorption energy", "definition": "The energy of the path's start less that of the reactants apart. It's negative where the gas binds, before it reacts. Only places near the reacting sites were searched.", "eV": {"r²SCAN+rVV10": -0.42, "HSE06-D3(BJ)": -0.43, "rev-vdW-DF2": -0.4, "RPBE": 0.03, "ωB97M-V on a cluster": -0.41}, "agreement": "The slab's 3 methods with dispersion agree on the sign, and span 0.03 eV, or 7% of r²SCAN+rVV10's value.", "zero_point_term_to_add_eV": {"r²SCAN+rVV10": 0.05}}, {"quantity": "reaction energy", "definition": "The energy of the path's end less that of the reactants apart. It's negative where the step releases energy. The product is the minimum in which this path ends, and may not be the lowest.", "eV": {"r²SCAN+rVV10": -0.17, "HSE06-D3(BJ)": -0.07, "rev-vdW-DF2": -0.11, "RPBE": 0.36, "ωB97M-V on a cluster": -0.1}, "agreement": "The slab's 3 methods with dispersion agree on the sign, and span 0.10 eV, or 59% of r²SCAN+rVV10's value. RPBE, without dispersion, has the opposite sign to r²SCAN+rVV10.", "zero_point_term_to_add_eV": {"r²SCAN+rVV10": 0.04}}], "rate_constants": {"about": "log₁₀ of rates in s⁻¹ over one saddle at one site, by harmonic transition-state theory. Each takes its method's energies, and r²SCAN+rVV10's quantum vibrations of the atoms that the zero-point terms cover, with those under 50 cm⁻¹ raised to that. The spread is that of the methods with dispersion. It isn't the whole error, since tunnelling, other paths, anharmonic motion and the other atoms' entropy are left out. None is given where a barrier is too low for the theory, or from a molecule that the method binds by under 3kT. They haven't been checked against measurements, and aren't rates of growth or etching.", "tables": [{"of": "From the gas over the saddle. It's for a free site and an ideal gas at 1 Torr, and holds while adsorbed molecules mostly desorb again. None is given where they would mostly fill the site.", "rates": [{"celsius": 25, "log10_per_second": {"r²SCAN+rVV10": -14.9, "HSE06-D3(BJ)": -16.7, "rev-vdW-DF2": -13.8, "RPBE": -25.7, "ωB97M-V on a cluster": -19.3}, "spread_in_decades": 5.5}, {"celsius": 250, "log10_per_second": {"r²SCAN+rVV10": -7.2, "HSE06-D3(BJ)": -8.2, "rev-vdW-DF2": -6.6, "RPBE": -13.3, "ωB97M-V on a cluster": -9.7}, "spread_in_decades": 3.1}, {"celsius": 600, "log10_per_second": {"r²SCAN+rVV10": -3.0, "HSE06-D3(BJ)": -3.6, "rev-vdW-DF2": -2.6, "RPBE": -6.6, "ωB97M-V on a cluster": -4.5}, "spread_in_decades": 1.9}]}, {"of": "From the path's start over the saddle. The molecule can desorb instead, so this doesn't rank gases by how readily they react.", "rates": [{"celsius": 25, "log10_per_second": {"r²SCAN+rVV10": -11.8, "HSE06-D3(BJ)": -13.7, "rev-vdW-DF2": -10.2, "RPBE": null, "ωB97M-V on a cluster": -16.0}, "spread_in_decades": 5.8}, {"celsius": 250, "log10_per_second": {"r²SCAN+rVV10": -1.3, "HSE06-D3(BJ)": -2.5, "rev-vdW-DF2": -0.5, "RPBE": null, "ωB97M-V on a cluster": -3.7}, "spread_in_decades": 3.2}, {"celsius": 600, "log10_per_second": {"r²SCAN+rVV10": 4.2, "HSE06-D3(BJ)": 3.6, "rev-vdW-DF2": 4.8, "RPBE": null, "ωB97M-V on a cluster": 2.8}, "spread_in_decades": 2.0}]}, {"of": "Backwards from the path's end over the saddle.", "rates": [{"celsius": 25, "log10_per_second": {"r²SCAN+rVV10": -7.3, "HSE06-D3(BJ)": -7.3, "rev-vdW-DF2": -5.0, "RPBE": -9.0, "ωB97M-V on a cluster": -10.5}, "spread_in_decades": 5.5}, {"celsius": 250, "log10_per_second": {"r²SCAN+rVV10": 1.5, "HSE06-D3(BJ)": 1.5, "rev-vdW-DF2": 2.8, "RPBE": 0.5, "ωB97M-V on a cluster": -0.3}, "spread_in_decades": 3.1}, {"celsius": 600, "log10_per_second": {"r²SCAN+rVV10": 6.2, "HSE06-D3(BJ)": 6.2, "rev-vdW-DF2": 7.0, "RPBE": 5.6, "ωB97M-V on a cluster": 5.1}, "spread_in_decades": 1.9}]}]}, "notes": ["A separate search over sites and conformers found no product of this equation alone that lies more than 0.05 eV below this path's."], "states": {"about": "All of these are r²SCAN+rVV10's, unless a key names another method. An atom's number is its place in the cell, and a bonded neighbour is any atom within about 1.3 times the sum of the covalent radii, which at a saddle can be a mere contact. Energies count from the surface before the step, with any arriving gas far away. An imaginary wavenumber is from DFT's curvature along a direction that the optimiser's model gave, so its size is roughly a lower limit. Stiff vibrations are the harmonic ones above 1300 cm⁻¹, of the atoms around the reacting bonds alone. A slab's gap and edges are those of the whole thin slab at its k-points, surface states and underside included, so they aren't the material's own. Those points omit Γ, so they can overstate even the slab's gap, and serve only to compare states. Where a molecule has no bound empty level, its LUMO is a state of its box. The dipole is the whole cell's, and is positive where its positive end is on top. Bader's charges are left out where their basins were doubtful, and on a slab with covalent bonds between like atoms, where their signs can mislead. Hirshfeld's are on another scale, and are usually several times smaller. ", "in_order": [{"state": "the surface before the step", "is": "a minimum", "lengths_Å": {"Ge49–Ge41": 2.45}, "stiff_vibrations_per_cm": [2088, 2091], "bonded_neighbours_Å": {"Ge41": "Ge56 2.45, Ge49 2.45, Ge36 2.45, Ge33 2.48", "Ge49": "F80 1.77, Ge41 2.45, Ge42 2.45, Ge52 2.51"}, "hirshfeld_charges_e": {"Ge41": -0.01, "Ge49": 0.18}, "gap_eV": {"r²SCAN+rVV10": 1.39, "HSE06-D3(BJ)": 1.75}, "band_edges_from_the_vacuum_eV": {"r²SCAN+rVV10": {"highest_filled": -5.22, "lowest_empty": -3.83}, "HSE06-D3(BJ)": {"highest_filled": -5.41, "lowest_empty": -3.66}}, "dipole_e_Å": -0.24}, {"state": "the arriving gas", "is": "a molecule of HCl", "lengths_Å": {"Cl81–H82": 1.28}, "stiff_vibrations_per_cm": [2979], "bonded_neighbours_Å": {"Cl81": "H82 1.28", "H82": "Cl81 1.28"}, "hirshfeld_charges_e": {"Cl81": -0.11, "H82": 0.11}, "homo_lumo_gap_eV": {"r²SCAN+rVV10": 7.79, "HSE06-D3(BJ)": 8.3}}, {"state": "the path's start", "is": "a minimum", "energy_eV": -0.42, "lengths_Å": {"Ge49–Cl81": 4.01, "Ge41–H82": 3.5, "Cl81–H82": 1.31, "Ge49–Ge41": 2.45}, "stiff_vibrations_per_cm": [2090, 2112, 2565], "bonded_neighbours_Å": {"Ge41": "Ge56 2.45, Ge49 2.45, Ge36 2.46, Ge33 2.48", "Ge49": "F80 1.81, Ge42 2.45, Ge41 2.45, Ge52 2.50", "Cl81": "H82 1.31", "H82": "Cl81 1.31"}, "hirshfeld_charges_e": {"Ge41": -0.01, "Ge49": 0.18, "Cl81": -0.09, "H82": 0.07}, "gap_eV": {"r²SCAN+rVV10": 1.39, "HSE06-D3(BJ)": 1.75}, "dipole_e_Å": -0.28}, {"state": "the saddle", "is": "a saddle", "energy_eV": 1.09, "lengths_Å": {"Ge49–Cl81": 2.92, "Ge41–H82": 1.73, "Cl81–H82": 1.94, "Ge49–Ge41": 2.91}, "angles_deg": {"H82–Cl81–Ge49": 37, "Ge41–Ge49–Cl81": 73, "Cl81–H82–Ge41": 142, "Ge49–Ge41–H82": 35}, "imaginary_wavenumber_per_cm": 363, "stiff_vibrations_per_cm": [2098, 2104], "bonded_neighbours_Å": {"Ge41": "H82 1.73, Ge56 2.43, Ge36 2.45, Ge33 2.49, Ge49 2.91", "Ge49": "F80 1.75, H82 1.79, Ge42 2.44, Ge52 2.49, Ge41 2.91", "Cl81": "none", "H82": "Ge41 1.73, Ge49 1.79"}, "hirshfeld_charges_e": {"Ge41": 0.06, "Ge49": 0.26, "Cl81": -0.24, "H82": -0.04}, "gap_eV": {"r²SCAN+rVV10": 1.36, "HSE06-D3(BJ)": 1.73}, "dipole_e_Å": -0.45}, {"state": "the path's end", "is": "a minimum", "energy_eV": -0.17, "lengths_Å": {"Ge49–Cl81": 2.18, "Ge41–H82": 1.54, "Cl81–H82": 2.72, "Ge49–Ge41": 3.61}, "stiff_vibrations_per_cm": [2033, 2090, 2105], "bonded_neighbours_Å": {"Ge41": "H82 1.54, Ge36 2.43, Ge56 2.43, Ge33 2.44", "Ge49": "F80 1.79, Cl81 2.18, Ge52 2.48, Ge42 2.51", "Cl81": "Ge49 2.18", "H82": "Ge41 1.54"}, "hirshfeld_charges_e": {"Ge41": 0.04, "Ge49": 0.26, "Cl81": -0.14, "H82": -0.09}, "gap_eV": {"r²SCAN+rVV10": 1.42, "HSE06-D3(BJ)": 1.79}, "dipole_e_Å": -0.38}]}, "structures": {"about": "Positions in Å of the reacting groups and the atoms that hold them, with the vacuum along +z. The minima and saddles are r²SCAN+rVV10's. The slab is periodic in its plane, so two bonded atoms may be printed a cell apart.", "the path's start": "Ge33 2.82 5.66 12.74; Ge36 5.65 2.83 12.47; Ge41 4.28 4.14 14.04; Ge42 7.17 7.03 14.01; Ge49 6.23 5.09 15.17; Ge52 8.00 3.32 15.28; Ge56 3.36 2.26 15.31; F80 5.81 5.53 16.87; Cl81 2.84 5.66 17.23; H82 4.15 5.63 17.20", "the saddle": "Ge33 2.79 5.69 12.74; Ge36 5.71 2.83 12.47; Ge41 4.22 4.07 13.97; Ge42 7.21 7.04 13.98; Ge49 6.54 5.15 15.37; Ge52 8.09 3.20 15.24; Ge56 3.33 2.25 15.31; F80 6.60 5.37 17.10; Cl81 4.29 6.92 15.93; H82 4.77 5.23 15.12", "the path's end": "Ge33 2.76 5.66 12.64; Ge36 5.67 2.84 12.45; Ge41 4.19 4.12 13.88; Ge42 7.22 7.04 14.15; Ge49 6.95 5.28 15.91; Ge52 8.14 3.17 15.34; Ge56 3.35 2.32 15.29; F80 8.25 5.82 17.01; Cl81 5.33 5.27 17.36; H82 5.12 5.08 14.65"}, "run_times": ["search for the step's paths with the learned potential PET-MAD and D3(BJ) (82 atoms): 1,403 s on 16 vCPUs (AMD EPYC).", "starts for a second search with the learned potential PET-MAD and D3(BJ) (82 atoms): 344 s on 8 vCPUs (AMD EPYC).", "searches for saddles and their ends with a learned potential, and not DFT (82 atoms): 28 s on one shared H100.", "single points on a second search's paths with the learned potential PET-MAD and D3(BJ) (82 atoms): 33 s on 4 vCPUs (AMD EPYC).", "search for the lowest product with the learned potential PET-MAD and D3(BJ) (82 atoms): 145 s on 16 vCPUs (Intel Xeon).", "first guesses at the step's saddles with the learned potential PET-MAD and D3(BJ) (82 atoms): 180 s on 16 vCPUs (Intel Xeon).", "relaxations with a learned potential, and not DFT (82 atoms): 23 s on one shared H100.", "checks of the proposed structures with the learned potential PET-MAD and D3(BJ) (82 atoms): 16 s on 8 vCPUs (AMD EPYC).", "single points of a molecule or a capped cluster in HSE06-D3(BJ), ωB97M-V, r²SCAN+rVV10, in a triple-zeta basis, in PySCF (25 atoms): 383 s on 16 vCPUs (AMD EPYC).", "single points of a molecule or a capped cluster in HSE06-D3(BJ), ωB97M-V, r²SCAN+rVV10, in a triple-zeta basis, in PySCF (2 atoms): 6 s on 8 vCPUs (AMD EPYC).", "single points of a molecule or a capped cluster in HSE06-D3(BJ), ωB97M-V, r²SCAN+rVV10, in a triple-zeta basis, in PySCF, 3 runs (27 atoms): 305 to 603 s each on 32 vCPUs (AMD EPYC)."]}